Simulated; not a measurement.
{"series": "Guests making the same hops into vacancies of amorphous Ta₇₅Si₂₅, in which only the guest changes", "guest": "Ag", "host": "amorphous Ta₇₅Si₂₅", "what": "One Ag atom on a site of Ta, hopping into a vacancy of that site's element beside it. A real glass needn't diffuse by vacancies, which can close up, above all when it's warm.", "method": "Plane-wave PAW DFT in our DFT code, in neutral cells at the host's own lattice, with a Gaussian smearing of 0.1 eV and no vibrational terms. r²SCAN relaxed the atoms to about 0.025 eV/Å, and ran climbing-image elastic bands to 0.06, at the one k-point (¼, ¼, ¼) and without the program's default test that a top has only one unstable direction. Its energies are single points with a search for lower electronic states, on a shifted 2×2×2 mesh, with a smooth cutoff centred on 510 eV, and are extrapolated to no smearing. PBEsol and RPBE have the same structures, scaled to the host's volume in that functional, with no relaxation or search of their own, so a very low barrier can come out negative. They start from r²SCAN's state, or for a foreign guest from V to Ni afresh, with a moment on it.", "search": "The learned potential PET-MAD-S 1.6 tried 24 random vacancies, each with up to three of its nearest like atoms. 19 stayed open at both ends of a hop with a barrier, and each took its easiest such hop. r²SCAN ran 12 of them for the host's own atom, and these are among those that it confirmed. So they aren't a fair sample of all its sites, and probably favour that atom over a guest. A guest starts from that atom's band. The potential also relaxed three bowed paths for it, and r²SCAN ran the lowest that went another way, if that was about as low. Other neighbours' hops, and the vacancy's way back round the guest, weren't tried.", "definitions": "The substitution energy is that of exchanging a host atom for the guest, with both elements as reservoirs. It and the binding count from any lower state to which the host relaxed once its atom was put back (host_settled_by_eV). A vacancy's formation energy is against its own element too. The binding is positive where the guest makes the vacancy cheaper to form. The barrier is the path's top over its start. The activation over the host's own atom is the guest's barrier, less that atom's on the same hop and less the binding. An element's reference is its crystal, relaxed in each functional: face-centred cubic Ag; body-centred cubic Ta. A rate is (kT/h) exp(−barrier/kT), with that prefactor assumed, for a guest that is already at the start. It ignores the hop back, and so is no rate of diffusion. Neighbours lie within 0.45 Å of the sum of the two covalent radii. Charges and volumes are Bader's, and are null where the program warned of unstable basins at or beside the guest, and for Be, whose charges proved erratic. Moments are Hirshfeld's, and in a host that is otherwise no magnet a small one on the cell alone may be an artefact. atoms_near lists those within 3.6 Å of the guest, by their x, y and z from it in Å. band is at the one k-point, and gives each image's distance of the guest from its start in Å, and its energy in eV. Of the other bands, an unfinished one was usually stopped as too high, so its top is no saddle, and one to no well ends under 0.05 eV below its top. band's_warnings are the program's own codes. estimated_change_at_a_relaxed_volume_eV comes from the pressures and the bulk modulus, and isn't included in any value.", "lab_check": "This sort of host hasn't been checked. In metallic glasses, changes between guests in the main method's mean activation over the host's own atom missed those in measured activation energies of diffusion by 105% of their size.", "known_errors": "Sites differ, and one guest's barriers in one host scatter by a median 60% of their mean. A missed path leaves a barrier too high. Twice as many bowed paths from another seed moved 48 barriers by a mean of 0.000 eV (0.0% of their mean size). Going from the one k-point to the mesh moved 1309 barriers of voids and vacancies by a mean of 0.05 eV (5% of their mean size), and a 3×3×3 mesh then moved 16 voids' barriers by a mean of 0.02 eV (1% of their mean size). VASP's r²SCAN, on the same structures, differed from 23 barriers by a mean of 0.005 eV (0.5% of their mean size). The test of a top's order left 13 voids' barriers unchanged, 12 of them in metallic glasses. Three more, in trial cells of nitrides, gave no comparison, as the repeat found a lower start. No larger cell was tried.", "the_host": {"cells": "3 periodic cells with no surface, chosen from four or five for a low energy and no strong Bragg peak, though so small a cell can be partly ordered or demixed. Learned potentials quenched them from the melt (NEP89, under 1 GPa, at about 4 and 60 K/ps). The learned PET-MAD-S 1.6 annealed each briefly and kept whichever of 770 or more local disturbances, swaps of unlike atoms among them, lowered it, and r²SCAN relaxed it to about zero stress. Such a glass can still settle further, and a deposited film can be more porous, less pure or crystalline.", "atoms_in_a_cell": {"Si": 25, "Ta": 75}, "in_r²SCAN_without_spin": {"density_g_cm3": 13.92, "one_cell's_rough_bulk_modulus_GPa": 210, "states_at_the_Fermi_level_per_eV_and_atom": 0.59, "mean_Bader_charges_e": {"Si": -1.31, "Ta": 0.44}}}, "over_the_hops": {"on_Ta_sites": {"substitution_energy_eV": {"count": 4, "mean": {"r²SCAN": 1.33, "PBEsol": 1.06, "RPBE": 1.25}, "r²SCAN's_range": [0.87, 1.77], "r²SCAN's_standard_error": 0.22, "methods'_agreement_beyond_0.05_eV": {"on_each_member's_sign": {"agree": 4, "disagree": 0}, "on_each_pair's_order": {"agree": 6, "disagree": 0}}}, "binding_to_the_vacancy_eV": {"count": 4, "mean": {"r²SCAN": 0.36, "PBEsol": 0.31, "RPBE": 0.37}, "r²SCAN's_range": [0.09, 0.62], "r²SCAN's_standard_error": 0.12, "methods'_agreement_beyond_0.05_eV": {"on_each_member's_sign": {"agree": 4, "disagree": 0}, "on_each_pair's_order": {"agree": 6, "disagree": 0}}}, "barrier_eV": {"count": 4, "mean": {"r²SCAN": 0.37, "PBEsol": 0.36, "RPBE": 0.32}, "r²SCAN's_range": [0.21, 0.44], "r²SCAN's_standard_error": 0.05, "methods'_agreement_beyond_0.05_eV": {"on_each_member's_sign": {"agree": 4, "disagree": 0}, "on_each_pair's_order": {"agree": 4, "disagree": 0, "too_close_to_tell": 2}}}, "activation_over_the_host's_own_atom_eV": {"count": 4, "mean": {"r²SCAN": -0.48, "PBEsol": -0.36, "RPBE": -0.5}, "r²SCAN's_range": [-0.79, 0.05], "r²SCAN's_standard_error": 0.19, "methods'_agreement_beyond_0.05_eV": {"on_each_member's_sign": {"agree": 3, "disagree": 0, "too_close_to_tell": 1}, "on_each_pair's_order": {"agree": 5, "disagree": 0, "too_close_to_tell": 1}}}}}, "hops": [{"hop": 1, "cell": 1, "between_sites_of": "Ta", "barrier_eV": {"r²SCAN": 0.39, "PBEsol": 0.36, "RPBE": 0.34}, "end_over_start_eV": {"r²SCAN": 0.19, "PBEsol": 0.1, "RPBE": 0.14}, "substitution_energy_eV": {"r²SCAN": 0.87, "PBEsol": 0.64, "RPBE": 0.86}, "binding_to_the_vacancy_eV": {"r²SCAN": 0.26, "PBEsol": 0.19, "RPBE": 0.31}, "activation_over_the_host's_own_atom_eV": {"r²SCAN": 0.05, "PBEsol": 0.15, "RPBE": -0.05}, "barrier_of_the_host's_own_atom_eV": {"r²SCAN": 0.08, "PBEsol": 0.02, "RPBE": 0.08}, "vacancy's_formation_energy_with_no_guest_eV": {"r²SCAN": 2.82, "PBEsol": 2.83, "RPBE": 2.61}, "log10_of_the_hop's_rate_per_s": {"100 °C": {"r²SCAN": 7.6, "PBEsol": 8.0, "RPBE": 8.3, "spread": 0.7}, "400 °C": {"r²SCAN": 10.2, "PBEsol": 10.4, "RPBE": 10.6, "spread": 0.4}}, "in_r²SCAN": {"with_no_vacancy": {"distance_from_the_site_Å": 0.2, "neighbours": {"Si": {"count": 2, "shortest_Å": 2.6, "mean_Å": 2.61}, "Ta": {"count": 10, "shortest_Å": 2.71, "mean_Å": 2.97}}, "charge_e": -0.91, "volume_Å³": 18.2, "moment_μB": 0.0}, "at_the_start": {"neighbours": {"Si": {"count": 2, "shortest_Å": 2.56, "mean_Å": 2.66}, "Ta": {"count": 8, "shortest_Å": 2.76, "mean_Å": 2.96}}, "charge_e": -0.71, "volume_Å³": 19.7, "moment_μB": 0.0, "atoms_near": "Si -0.81 -1.68 -1.76; Si -1.79 2.09 0.15; Ta -2.07 0.16 1.82; Ta 1.29 0.36 -2.47; Ta -1.42 -2.38 0.81; Ta 2.55 1.23 0.61; Ta 0.20 1.97 2.16; Ta 0.50 2.67 -1.16; Ta 0.57 -1.45 2.76; Ta -1.81 0.67 -2.60; Si 3.22 -0.97 -1.09"}, "at_the_top": {"neighbours": {"Si": {"count": 2, "shortest_Å": 2.66, "mean_Å": 2.7}, "Ta": {"count": 7, "shortest_Å": 2.81, "mean_Å": 3.07}}, "charge_e": -0.43, "volume_Å³": 20.0, "moment_μB": 0.0, "atoms_near": "Si -1.55 -0.80 -2.00; Si 2.42 -0.14 -1.28; Ta -0.20 -0.66 2.72; Ta 1.83 2.15 0.50; Ta -2.38 -1.53 0.47; Ta 0.51 1.24 -2.60; Ta -2.61 0.90 1.62; Ta 3.16 -0.31 1.24; Ta -0.54 2.77 1.96; Si 1.76 -2.26 2.01"}, "moving_most_across_the_top": "the guest", "at_the_end": {"neighbours": {"Si": {"count": 3, "shortest_Å": 2.54, "mean_Å": 2.74}, "Ta": {"count": 8, "shortest_Å": 2.85, "mean_Å": 3.06}}, "charge_e": -0.44, "volume_Å³": 19.3, "moment_μB": 0.0}, "jump_Å": 2.14, "neighbours_left_behind": 5, "other_atoms_that_moved_over_1_Å": [], "band": [[0.0, 0.0], [0.3, 0.1], [0.7, 0.24], [1.1, 0.33], [1.7, 0.22], [2.1, 0.13], [2.1, 0.1]], "moved_with_spin": false, "rise_in_the_cell's_pressure_from_start_to_top_GPa": -0.15, "estimated_change_at_a_relaxed_volume_eV": {"barrier": -0.01}}}, {"hop": 2, "cell": 1, "between_sites_of": "Ta", "barrier_eV": {"r²SCAN": 0.44, "PBEsol": 0.43, "RPBE": 0.4}, "end_over_start_eV": {"r²SCAN": -0.48, "PBEsol": -0.6, "RPBE": -0.43}, "substitution_energy_eV": {"r²SCAN": 1.77, "PBEsol": 1.43, "RPBE": 1.59}, "binding_to_the_vacancy_eV": {"r²SCAN": 0.62, "PBEsol": 0.56, "RPBE": 0.56}, "activation_over_the_host's_own_atom_eV": {"r²SCAN": -0.79, "PBEsol": -0.63, "RPBE": -0.71}, "barrier_of_the_host's_own_atom_eV": {"r²SCAN": 0.61, "PBEsol": 0.51, "RPBE": 0.55}, "vacancy's_formation_energy_with_no_guest_eV": {"r²SCAN": 3.33, "PBEsol": 3.31, "RPBE": 3.03}, "log10_of_the_hop's_rate_per_s": {"100 °C": {"r²SCAN": 6.9, "PBEsol": 7.1, "RPBE": 7.5, "spread": 0.6}, "400 °C": {"r²SCAN": 9.8, "PBEsol": 9.9, "RPBE": 10.2, "spread": 0.4}}, "in_r²SCAN": {"with_no_vacancy": {"distance_from_the_site_Å": 0.2, "neighbours": {"Si": {"count": 3, "shortest_Å": 2.42, "mean_Å": 2.54}, "Ta": {"count": 10, "shortest_Å": 2.83, "mean_Å": 3.13}}, "charge_e": -0.63, "volume_Å³": 18.0, "moment_μB": 0.0}, "at_the_start": {"neighbours": {"Si": {"count": 3, "shortest_Å": 2.47, "mean_Å": 2.53}, "Ta": {"count": 9, "shortest_Å": 2.79, "mean_Å": 3.17}}, "charge_e": -0.6, "volume_Å³": 19.4, "moment_μB": 0.0, "atoms_near": "Si 1.87 0.12 1.61; Si -1.97 1.20 0.94; Si -1.46 -0.88 -1.99; Ta 0.49 -2.54 -1.04; Ta 2.31 1.61 -0.71; Ta -0.34 2.96 -0.84; Ta -2.85 -1.25 0.19; Ta -0.04 2.15 2.29; Ta 3.05 -0.93 -0.96; Ta -1.69 -0.74 2.77; Ta -2.73 1.35 -1.48; Ta 0.88 -2.26 2.38"}, "at_the_top": {"neighbours": {"Si": {"count": 3, "shortest_Å": 2.44, "mean_Å": 2.71}, "Ta": {"count": 6, "shortest_Å": 2.69, "mean_Å": 3.03}}, "charge_e": -0.47, "volume_Å³": 19.5, "moment_μB": 0.0, "atoms_near": "Si -1.77 -1.31 -1.06; Ta 2.18 1.51 0.40; Si -2.01 0.82 1.79; Ta 0.49 -2.79 0.17; Ta -0.57 2.80 0.03; Si 1.56 -0.23 2.42; Ta 2.89 -1.07 -0.06; Ta -2.89 1.03 -0.57; Si -1.36 1.90 -2.38; Ta -3.01 -1.56 1.17"}, "moving_most_across_the_top": "the guest", "at_the_end": {"neighbours": {"Si": {"count": 3, "shortest_Å": 2.5, "mean_Å": 2.75}, "Ta": {"count": 9, "shortest_Å": 2.8, "mean_Å": 3.07}}, "charge_e": -0.51, "volume_Å³": 18.8, "moment_μB": 0.0}, "jump_Å": 2.3, "neighbours_left_behind": 6, "other_atoms_that_moved_over_1_Å": [], "band": [[0.0, 0.0], [0.1, 0.03], [0.5, 0.25], [1.0, 0.45], [1.6, 0.14], [2.0, -0.31], [2.3, -0.5], [2.3, -0.5]], "moved_with_spin": false, "rise_in_the_cell's_pressure_from_start_to_top_GPa": 0.03, "estimated_change_at_a_relaxed_volume_eV": {"barrier": 0.0}}}, {"hop": 3, "cell": 2, "between_sites_of": "Ta", "barrier_eV": {"r²SCAN": 0.43, "PBEsol": 0.42, "RPBE": 0.35}, "end_over_start_eV": {"r²SCAN": -1.15, "PBEsol": -1.23, "RPBE": -1.17}, "substitution_energy_eV": {"r²SCAN": 1.07, "PBEsol": 0.84, "RPBE": 1.06}, "binding_to_the_vacancy_eV": {"r²SCAN": 0.49, "PBEsol": 0.45, "RPBE": 0.51}, "activation_over_the_host's_own_atom_eV": {"r²SCAN": -0.47, "PBEsol": -0.36, "RPBE": -0.57}, "barrier_of_the_host's_own_atom_eV": {"r²SCAN": 0.41, "PBEsol": 0.32, "RPBE": 0.41}, "vacancy's_formation_energy_with_no_guest_eV": {"r²SCAN": 3.22, "PBEsol": 3.25, "RPBE": 3.02}, "log10_of_the_hop's_rate_per_s": {"100 °C": {"r²SCAN": 7.1, "PBEsol": 7.3, "RPBE": 8.2, "spread": 1.1}, "400 °C": {"r²SCAN": 10.0, "PBEsol": 10.0, "RPBE": 10.5, "spread": 0.5}}, "in_r²SCAN": {"with_no_vacancy": {"distance_from_the_site_Å": 0.3, "neighbours": {"Si": {"count": 1, "shortest_Å": 2.37, "mean_Å": 2.37}, "Ta": {"count": 11, "shortest_Å": 2.62, "mean_Å": 2.99}}, "charge_e": -1.07, "volume_Å³": 18.3, "moment_μB": 0.0}, "at_the_start": {"neighbours": {"Si": {"count": 1, "shortest_Å": 2.41, "mean_Å": 2.41}, "Ta": {"count": 8, "shortest_Å": 2.61, "mean_Å": 2.86}}, "charge_e": -1.01, "volume_Å³": 20.4, "moment_μB": 0.0, "atoms_near": "Si -0.75 -0.85 -2.13; Ta 1.63 0.69 1.92; Ta -1.33 -0.51 2.38; Ta -1.24 1.92 -1.64; Ta -2.80 -0.56 -0.46; Ta -1.13 -2.71 0.02; Ta 1.98 -2.17 0.19; Ta 1.84 2.27 -0.36; Ta 1.73 -0.25 -2.43"}, "at_the_top": {"neighbours": {"Si": {"count": 1, "shortest_Å": 2.68, "mean_Å": 2.68}, "Ta": {"count": 7, "shortest_Å": 2.6, "mean_Å": 2.96}}, "charge_e": -0.62, "volume_Å³": 20.1, "moment_μB": 0.0, "atoms_near": "Ta 2.11 -0.22 1.51; Ta -0.87 1.32 -2.09; Si -0.27 -1.46 -2.23; Ta -0.85 -1.38 2.21; Ta -2.44 -1.27 -0.78; Ta 2.44 1.63 -0.64; Si -3.01 -0.09 1.50; Ta -0.66 -3.33 -0.21; Si 0.52 0.41 3.36; Ta 2.18 -0.88 -2.59"}, "moving_most_across_the_top": "the guest", "at_the_end": {"neighbours": {"Si": {"count": 2, "shortest_Å": 2.62, "mean_Å": 2.8}, "Ta": {"count": 10, "shortest_Å": 2.7, "mean_Å": 3.08}}, "charge_e": -0.65, "volume_Å³": 19.2, "moment_μB": 0.0}, "jump_Å": 2.44, "neighbours_left_behind": 4, "other_atoms_that_moved_over_1_Å": [], "band": [[0.0, 0.0], [0.3, 0.12], [0.9, 0.46], [1.3, 0.16], [1.8, -0.55], [2.2, -0.98], [2.4, -1.1]], "moved_with_spin": false, "rise_in_the_cell's_pressure_from_start_to_top_GPa": 0.04, "estimated_change_at_a_relaxed_volume_eV": {"barrier": 0.0}}}, {"hop": 4, "cell": 3, "between_sites_of": "Ta", "barrier_eV": {"r²SCAN": 0.21, "PBEsol": 0.22, "RPBE": 0.19}, "end_over_start_eV": {"r²SCAN": -0.19, "PBEsol": -0.16, "RPBE": -0.16}, "substitution_energy_eV": {"r²SCAN": 1.62, "PBEsol": 1.33, "RPBE": 1.5}, "binding_to_the_vacancy_eV": {"r²SCAN": 0.09, "PBEsol": 0.05, "RPBE": 0.1}, "activation_over_the_host's_own_atom_eV": {"r²SCAN": -0.71, "PBEsol": -0.59, "RPBE": -0.69}, "barrier_of_the_host's_own_atom_eV": {"r²SCAN": 0.83, "PBEsol": 0.76, "RPBE": 0.78}, "vacancy's_formation_energy_with_no_guest_eV": {"r²SCAN": 1.88, "PBEsol": 1.84, "RPBE": 1.73}, "log10_of_the_hop's_rate_per_s": {"100 °C": {"r²SCAN": 10.1, "PBEsol": 9.9, "RPBE": 10.4, "spread": 0.5}, "400 °C": {"r²SCAN": 11.6, "PBEsol": 11.5, "RPBE": 11.7, "spread": 0.2}}, "in_r²SCAN": {"with_no_vacancy": {"distance_from_the_site_Å": 0.1, "neighbours": {"Si": {"count": 4, "shortest_Å": 2.43, "mean_Å": 2.66}, "Ta": {"count": 9, "shortest_Å": 2.71, "mean_Å": 3.05}}, "charge_e": -0.64, "volume_Å³": 17.1, "moment_μB": 0.0}, "at_the_start": {"neighbours": {"Si": {"count": 3, "shortest_Å": 2.4, "mean_Å": 2.57}, "Ta": {"count": 8, "shortest_Å": 2.89, "mean_Å": 3.1}}, "charge_e": -0.5, "volume_Å³": 18.3, "moment_μB": 0.0, "atoms_near": "Si -0.19 -0.60 2.32; Si -0.30 -0.66 -2.40; Si 2.76 0.44 0.09; Ta -2.64 -0.46 1.09; Ta 1.12 2.64 0.50; Ta 2.09 -1.59 -1.42; Ta 1.75 1.27 -2.14; Si -0.53 2.61 -1.48; Ta -2.67 0.52 -1.48; Ta -1.79 2.39 0.91; Ta 1.94 -1.99 1.62; Ta 2.30 0.75 2.60"}, "at_the_top": {"neighbours": {"Si": {"count": 2, "shortest_Å": 2.4, "mean_Å": 2.4}, "Ta": {"count": 8, "shortest_Å": 2.78, "mean_Å": 3.17}}, "charge_e": -0.53, "volume_Å³": 19.1, "moment_μB": 0.0, "atoms_near": "Si 0.06 0.22 2.39; Si -0.08 0.06 -2.40; Ta -2.48 0.30 1.22; Ta 2.34 -0.93 -1.36; Ta 2.17 -1.29 1.72; Ta -2.46 1.21 -1.38; Ta 0.52 -3.07 -0.19; Si 2.94 1.08 0.20; Ta 1.94 1.93 -2.01; Ta 1.27 3.21 0.63; Si -0.34 3.27 -1.35; Ta -2.26 -1.49 -2.35"}, "moving_most_across_the_top": "the guest", "at_the_end": {"neighbours": {"Si": {"count": 2, "shortest_Å": 2.48, "mean_Å": 2.58}, "Ta": {"count": 9, "shortest_Å": 2.72, "mean_Å": 3.05}}, "charge_e": -0.56, "volume_Å³": 19.0, "moment_μB": 0.0}, "jump_Å": 1.81, "neighbours_left_behind": 5, "other_atoms_that_moved_over_1_Å": [], "band": [[0.0, 0.0], [0.3, 0.09], [0.7, 0.2], [1.0, 0.14], [1.3, 0.01], [1.4, -0.09], [1.7, -0.19], [1.8, -0.21]], "moved_with_spin": false, "rise_in_the_cell's_pressure_from_start_to_top_GPa": 0.09, "estimated_change_at_a_relaxed_volume_eV": {"barrier": 0.01}}}], "run_times": ["r²SCAN relaxations and elastic bands in our DFT code, for a hop into a vacancy, 7 runs (99 atoms): 25 to 43 s each on one H200.", "searches for lower electronic states, and single points in r²SCAN, PBEsol and RPBE, in our DFT code, 14 runs (99 to 100 atoms): 44 to 132 s each on one H200.", "a search for paths on the learned potential PET-MAD-S 1.6, 4 runs (99 atoms): 498 to 688 s each on 4 vCPUs (AMD EPYC).", "r²SCAN relaxations in our DFT code, of a guest on the host's site, 4 runs (100 atoms): 284 to 415 s each on 8 vCPUs (AMD EPYC).", "r²SCAN relaxations and elastic bands in our DFT code, for a hop into a vacancy (99 atoms): 42 s on one H100.", "r²SCAN relaxation of an element's crystal in our DFT code, 2 runs (1 atoms): 8 to 11 s each on 8 vCPUs (AMD EPYC).", "PBEsol relaxation of an element's crystal in our DFT code, 2 runs (1 atoms): 6 to 8 s each on 8 vCPUs (AMD EPYC).", "RPBE relaxation of an element's crystal in our DFT code, 2 runs (1 atoms): 7 to 9 s each on 8 vCPUs (AMD EPYC).", "searches for lower electronic states, and single points in r²SCAN, PBEsol and RPBE, in our DFT code (100 atoms): 52 s on one H100."]}